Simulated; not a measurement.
{"formula": "C7H11ClN2OS", "space_group": "C2", "property": "relaxed structure and formation energy", "method": {"name": "r²SCAN+rVV10", "program": "dft", "known_error": "On molecular and organic crystals with hydrogen in our tests, none with a Hubbard U, it put 14 formation energies 0.1 eV per atom below their measured enthalpies, and made volumes 5% too small, on average. Its competing phases and elements may have used any of our builds. Put on one zero, their energies agreed within 0.13 meV per atom in nine of ten, but about one magnetic run in fifty ended in another state."}, "notes": ["The hull is built from a list of measured and predicted phases of these elements, in the same method. Most of those were relaxed by a learned potential and then loosely by DFT, which in a few left the potential's cell as it was.", "The formation energy leaves out zero-point energy, which matters with so much hydrogen.", "The cohesive energy is relative to free atoms, and not to free molecules.", "An organic compound can lie far above the hull and still keep, since its bonds change only over high barriers.", "The groups are judged by their atoms' distances, and leave out bonds to metals.", "A label such as C1 counts that element's sites, in the structure's order.", "The formation energy is relative to graphite, H₂ molecules, O₂ molecules, N₂ molecules, orthorhombic S₈ and Cl₂ molecules.", "Our list of phases has no other structure of this formula, so none was compared.", "In a crystal of molecules, the gap in r²SCAN+rVV10 was typically 35 to 45% narrower than by G₀W₀ in our tests."], "structure": {"cell": {"a": 17.075, "b": 8.317, "c": 6.54, "beta": 95.16}, "sites": [["C", "4c", 0.0306, 0, 0.2391], ["C", "4c", 0.029, 0.163, 0.2381], ["C", "4c", 0.0771, 0.3745, 0.7474], ["C", "4c", 0.0721, 0.7822, 0.7396], ["C", "4c", 0.0922, 0.0766, 0.7294], ["C", "4c", 0.1655, 0.3786, 0.8068], ["C", "4c", 0.2091, 0.2768, 0.6621], ["H", "4c", 0.0205, 0.7051, 0.74], ["H", "4c", 0.046, 0.4406, 0.8594], ["H", "4c", 0.064, 0.4295, 0.5961], ["H", "4c", 0.0776, 0.9146, 0.2282], ["H", "4c", 0.0744, 0.2513, 0.2225], ["H", "4c", 0.1016, 0.7594, 0.601], ["H", "4c", 0.112, 0.7582, 0.8763], ["H", "4c", 0.1681, 0.4089, 0.1005], ["H", "4c", 0.1845, 0.5037, 0.7877], ["H", "4c", 0.193, 0.3109, 0.5028], ["H", "4c", 0.2275, 0.7857, 0.3034], ["O", "4c", 0.185, 0.3242, 0.0088], ["N", "4c", 0.0479, 0.2091, 0.7435], ["N", "4c", 0.0452, 0.948, 0.742], ["S", "4c", 0.1906, 0.0632, 0.6965], ["Cl", "4c", 0.1127, 0.5771, 0.268]], "relaxed_in": "r²SCAN+rVV10", "before_relaxation": {"source": "a measured one from the Crystallography Open Database", "space_group": "C2", "cell": {"a": 17.196, "b": 8.42, "c": 6.641, "beta": 95.28}, "sites": [["C", "4c", 0.0255, 0, 0.2433], ["C", "4c", 0.0262, 0.1591, 0.2429], ["C", "4c", 0.0772, 0.3743, 0.7463], ["C", "4c", 0.0796, 0.7881, 0.7455], ["C", "4c", 0.0957, 0.081, 0.7333], ["C", "4c", 0.1641, 0.382, 0.8178], ["C", "4c", 0.212, 0.2842, 0.6833], ["H", "4c", 0.0357, 0.7147, 0.7534], ["H", "4c", 0.0471, 0.4368, 0.8389], ["H", "4c", 0.0681, 0.421, 0.6093], ["H", "4c", 0.0695, 0.9327, 0.2359], ["H", "4c", 0.0705, 0.2254, 0.2342], ["H", "4c", 0.1046, 0.7676, 0.6214], ["H", "4c", 0.1176, 0.7726, 0.8631], ["H", "4c", 0.1647, 0.3925, 0.097], ["H", "4c", 0.1814, 0.4951, 0.8118], ["H", "4c", 0.199, 0.3161, 0.5408], ["H", "4c", 0.2319, 0.8063, 0.281], ["O", "4c", 0.1794, 0.3279, 0.0184], ["N", "4c", 0.0506, 0.209, 0.7421], ["N", "4c", 0.0509, 0.9511, 0.7437], ["S", "4c", 0.1946, 0.0728, 0.7081], ["Cl", "4c", 0.1092, 0.5847, 0.2703]]}}, "values": {"formation_energy_eV_per_atom": -0.221, "energy_above_hull_meV_per_atom": 208, "cohesive_energy_eV_per_atom": 4.42, "band_gap_eV": 4.15, "gap_is_direct": false, "least_direct_gap_eV": 4.19, "density_g_per_cm3": 1.48, "volume_Å3_per_atom": 10.05, "magnetic_order": "none", "covalent_groups_of_non_metals_per_formula_unit": {"C7H11N2OS": 1}, "dimensions_of_bonding": 0, "is_polar": true, "nearest_neighbours_Å": {"H–O": 0.98, "C–H": 1.08, "C–N": 1.34, "C–S": 1.72, "H–Cl": 2.06}, "neighbours": {"C1 and C2": "1 H at 1.08 Å, 1 C at 1.36 Å and 1 N at 1.38 Å (C–C–N 107°)", "C3": "2 H at 1.09 Å (109° apart), 1 N at 1.46 Å and 1 C at 1.53 Å (N–C–C 111°)", "C4": "3 H at 1.09 Å and 1 N at 1.45 Å", "C5": "2 N at 1.34 Å (108° apart) and 1 S at 1.72 Å", "C6": "1 H at 1.10 Å, 1 O at 1.41 Å and 2 C at 1.51 and 1.53 Å", "C7": "2 H at 1.09 Å (110° apart), 1 C at 1.51 Å and 1 S at 1.82 Å (C–C–S 112°)", "H1, H2, H3, H4, H5, H6, H7, H9, H10 and H11": "1 C at 1.08 to 1.10 Å", "H8": "1 O at 0.98 Å, facing 1 Cl at 2.06 Å (O–H···Cl 170°)", "O": "1 H at 0.98 Å and 1 C at 1.41 Å", "N1 and N2": "3 C at 1.34 to 1.46 Å", "S": "2 C at 1.72 and 1.82 Å (98° apart)", "Cl": "1 H at 2.06 Å"}, "lowest_mixture_of_other_formulas": [{"formula": "C", "share_of_atoms": 0.293}, {"formula": "NH4Cl", "space_group": "P-43m", "share_of_atoms": 0.261, "formation_energy_eV_per_atom": -0.706, "structure_is_from": "the Materials Project"}, {"formula": "(NH4)2S", "space_group": "Fm-3m", "share_of_atoms": 0.179, "formation_energy_eV_per_atom": -0.377, "structure_is_from": "OQMD"}, {"formula": "H2O", "space_group": "R-3", "share_of_atoms": 0.13, "formation_energy_eV_per_atom": -1.067, "structure_is_from": "the Materials Project"}, {"formula": "(NH4)2S5", "space_group": "P2_1/c", "share_of_atoms": 0.082, "formation_energy_eV_per_atom": -0.3, "structure_is_from": "the Materials Project"}, {"formula": "CH4", "space_group": "I-43m", "share_of_atoms": 0.054, "formation_energy_eV_per_atom": -0.258, "structure_is_from": "the Materials Project"}], "energy_above_that_mixture_meV_per_atom": 208}, "measured": ["Measured at 173 K: a = 17.196 Å, b = 8.420 Å, c = 6.641 Å and β = 95.28° (Braun et al., CrystEngComm, 2020; COD 7241092). The relaxed volume is 3.4% smaller. In the measured cell, the relaxed fractional coordinates put every atom but H within 0.15 Å of its measured place, and every H within 0.28 Å. A measured place of H is often rough, above all where it was found with X-rays, which hardly see H and put it too near the atom that it is bonded to.", "Measured: volume 10.41 Å³/atom (173 K, diffraction)."], "notes_on_the_results": {"notes": ["DFT reaches this structure both by itself and after a learned potential has taken the relaxation's first steps. No distortion of lower symmetry was looked for, except any that an order of spins or orbitals brings, so the crystal may be unstable against one.", "The strongest bonds, judged by their lengths, form separate C₇H₁₁ON₂S groups and single Cl atoms, and the shortest contact between those is H–Cl at 2.06 Å. Between atoms other than H it is O–Cl at 3.03 Å.", "No moments survive from a start with parallel spins.", "The band gap is indirect, from Γ to the zone-boundary point k = (1, 0, 0). The least direct gap lies at a point near k = (0.69, 0, 0.15). Here k is in the reciprocal axes of the conventional cell."]}, "run_times": {"relaxation_and_ground_state": ["The learned potential PET-MAD, first guess at the structure, which DFT may not use (46 atoms): 36 s on 4 vCPUs (AMD EPYC).", "r²SCAN+rVV10 single point, 2 runs (46 atoms, 24 k-points, spin-polarised): 20 to 28 s each on 16 vCPUs (Intel Xeon).", "r²SCAN+rVV10 relaxation, 3 runs (46 atoms): from 13 s (90 k-points, 2 steps) to 38 s (18 k-points, 10 steps) on 16 vCPUs, summing to 75 s.", "r²SCAN+rVV10 single point with band energies, 3 runs (46 atoms, 24 k-points): from 19 s (bands at 10 k-points) to 36 s (bands at 65 k-points) on 16 vCPUs (Intel Xeon), summing to 77 s.", "Together these used 56 vCPU-minutes."]}}